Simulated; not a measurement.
{"formula": "Pd5Pt4Ga4", "space_group": "I4/m", "property": "optical response and colour of a metal", "method": {"name": "r²SCAN", "program": "dft", "known_error": "In our tests on 21 metals, its reflectance near 633 nm missed the measured one by 4 percentage points in the median, but by 19 to 28 in copper, TiN and AuAl₂, and in an earlier test by 38 in VN."}, "notes": ["The spectrum is that of independent particles, without local fields or spin–orbit coupling. The free electrons' damping isn't calculated, but taken as 0.1 eV. The transitions between bands are smeared by 0.1 eV, and their lifetimes, which would smooth peaks and dips, are left out.", "A reflectance is a flat surface's at normal incidence, and the colour is that of its mirror reflection in daylight. They and ε are means over polarisations. The film is free-standing and has that mean ε, and the sunlight is AM1.5G. The sphere is far smaller than the wavelength, and a value for a range is a mean over photon energy.", "The lowest plasmon is taken as the first energy at which ε₁ rises through zero with an ε₂ under 2, or under 5 if that zero is sharp."], "structure": {"cell": {"a": 9.755, "c": 4.046}, "sites": [["Pd", "2a", 0, 0, 0], ["Pd", "8h", 0.3164, 0.4001, 0], ["Pt", "8h", 0.1061, 0.6055, 0], ["Ga", "8h", 0.1058, 0.238, 0]], "relaxed_in": "r²SCAN", "starting_structure": "a calculated one from the Alexandria database"}, "values": {"unscreened_plasma_energy_of_free_electrons_eV": 4.48, "least_unscreened_plasma_energy_over_polarisations_eV": 4.42, "polarisation_of_plasmon_and_onset": "none, as they are those of the mean ε", "lowest_plasmon_eV": null, "interband_onset_eV": null, "reflectance_percent": {"450 nm": 48, "550 nm": 56, "633 nm": 60, "650 nm": 60}, "permittivity_at_633_nm": {"ε1": -6.3, "ε2": 18}, "interband_ε2": {"0.5 eV": 85, "0.75 eV": 42, "1 eV": 33, "1.25 eV": 28, "1.5 eV": 23, "2 eV": 17, "3 eV": 11, "5 eV": 6.5}, "plasmonic_quality_−ε1/ε2_at_633_nm": 0.36, "colour_CIELAB": {"L*": 80, "a*": 0, "b*": 8, "C*": 8}, "sunlight_absorbed_by_an_opaque_piece_percent": 37, "daylight_through_a_10_nm_film_percent": 28, "width_of_hyperbolic_range_eV": 0.0, "absorption_of_a_small_sphere_in_water_um2_per_um3": {"400 to 700 nm": 20, "700 to 1350 nm": 5.1}, "mean_interband_ε2_from_800_to_2500_nm": 37}, "ground_state": {"method": "r²SCAN", "program": "dft", "energy_above_hull_meV_per_atom": 33, "magnetic_order": "none"}, "notes_on_the_results": {"notes": ["The free electrons' plasma energy is 4.48 eV (4.4 across c and 4.6 along c). The mean ε₁ first rises through zero at 4.29 eV, but with an ε₂ of 7.1 that is too damped to count as a plasmon. The mean ε has no plasmon up to 24 eV.", "The mean ε₂ of the transitions between bands is already over 1 at 0.3 eV, the lowest energy that is looked at, so no onset is given.", "The absorption of a small sphere of it in water has no strong, clear peak between 0.5 and 5 eV, but rises to 55 μm² per μm³ by 5 eV. The sphere's plasmon needs ε₁ near −3.5 and a small ε₂.", "From 4.02 eV to 4.80 eV, ε₁ is negative for one polarisation and positive for another, and that is the widest of several such stretches. But to count as hyperbolic it has to be larger in size than ε₂ in both, and no such range is 0.05 eV wide. Within that stretch it comes nearest at 4.41 eV, where ε is 0.83 + 6.5i across c and −0.95 + 7.6i along c."]}, "run_times": {"this_property": ["r²SCAN single point with independent-particle optics (13 atoms, 375 k-points, 213 bands, k·p interpolation between the k-points): 3.0 min on 4 vCPUs (AMD EPYC)."]}}